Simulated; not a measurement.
{"formula": "SrHfN2", "space_group": "R-3m", "property": "self-trapping of a carrier as a small polaron", "of": {"carrier": "electron"}, "method": {"name": "r²SCAN supercell at one k-point, searched from several distortions in PBEsol, with the carrier's self-interaction avoided by taking its energy from an orbital of the distorted, neutral cell and its forces from a run with a twentieth of it", "program": "VASP 6.6.1, with our DFT code for the permittivities", "known_error": "In 34 cases in oxides and halides, of which only three were free holes, it agreed with measurement on whether a carrier traps itself."}, "notes": ["A starting distortion around a single atom was calculated for Hf and Sr, and for no other element.", "The values leave out spin–orbit coupling.", "The remaining notes are on the crystal's structure and ground state.", "A real form can lie above another if it is made at high pressure or temperature. DFT can also misrank two forms, as r²SCAN puts rutile above anatase, and hcp Co above bcc."], "caution": "The crystal's structure or ground state is in some doubt; see the notes after the results.", "values": {"trapping_energy_eV": 0.0}, "structure": {"cell": {"a": 3.341, "c": 17.712}, "sites": [["Sr", "3a", 0, 0, 0], ["Hf", "3b", 0, 0, 0.5], ["N", "6c", 0, 0, 0.2328]], "relaxed_in": "r²SCAN", "starting_structure": "a calculated one from the Materials Project"}, "ground_state": {"method": "r²SCAN", "program": "our DFT code", "energy_above_hull_meV_per_atom": 17, "magnetic_order": "none"}, "notes_on_the_results": {"notes": ["The supercell has 64 atoms, and its images lie 9.7 Å apart. In that cell, at one mean-value k-point, away from Γ, VASP relaxed three starting distortions with PBEsol, in which none bound the electron, and then the likeliest of them with r²SCAN. In r²SCAN, at that k-point, the undistorted cell's lowest empty orbital is 49% on Hf, 35% on Sr and 16% on N, counting only what lies within spheres about the atoms, which would miss much of it if it is s-like.", "No self-trapped electron was found. From the likeliest starting structure it spread too far to count as localised in both functionals, even when the forces that it exerts on the atoms were artificially increased. So the trapping energy is given as 0. A large polaron, wider than the cell, isn't ruled out.", "The remaining notes are on the crystal's structure and ground state.", "The crystal lies 17 meV per atom above another structure of this formula, one from the Materials Project in space group P4/nmm.", "At its size, the gap in r²SCAN is typically 20 to 40% too narrow, by our tests, and can be under half the real one."]}, "run_times": {"this_property": ["Our DFT code, r²SCAN single point (4 atoms, 196 k-points): 7 s on 4 vCPUs (Intel Xeon).", "Our DFT code, r²SCAN DFPT Γ-point phonons, permittivity and Born charges with their ground state (4 atoms, 400 k-points, 1,350-point k-mesh for the density and further k-points of its own for the field's response): 3.5 min on 4 vCPUs (AMD EPYC)."]}}